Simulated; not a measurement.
{"formula": "Cs2TiS3", "space_group": "Cmcm", "property": "refractive index and optical absorption", "method": {"name": "r²SCAN+rVV10 by independent particles, moved to HSE06's gap, without excitons, local fields, phonons or spin–orbit coupling", "program": "dft", "known_error": "In our tests on 54 crystals with direct gaps over 1.2 eV, it missed the refractive index measured below the gap by 3% on average, while Abbe numbers were about a quarter too high, and absorption near the edge was often only half the measured."}, "notes": ["The onsets share the error of HSE06's gap. In our tests on 150 semiconductors to which it gave 1 to 4 eV, HSE06 missed the measured gap by 0.3 eV on average, and was up to about 1 eV too narrow in ionic ones.", "Coordinates of k are in the reciprocal axes of the conventional cell.", "The remaining notes are on the crystal's structure and ground state.", "The gap in r²SCAN+rVV10 is typically 20 to 30% too narrow, by our tests."], "structure": {"cell": {"a": 12.481, "b": 9.032, "c": 6.523}, "sites": [["Cs", "8g", 0.1552, 0.1609, 0.25], ["Ti", "4c", 0, 0.5786, 0.25], ["S", "4c", 0, 0.8254, 0.25], ["S", "8e", 0.3712, 0, 0]], "relaxed_in": "r²SCAN+rVV10", "starting_structure": "a calculated one from the Materials Project"}, "values": {"refractive_index_at_long_wavelengths": 2.23, "electronic_permittivity": 4.97, "refractive_index_at_589_nm": 2.56, "refractive_index_at_589_nm_by_polarisation": {"along a": 2.25, "along b": 2.34, "along c": 3.03}, "birefringence_at_long_wavelengths": 0.25, "birefringence_at_589_nm": 0.782, "abbe_number": null, "onset_of_direct_absorption_at_1_per_μm_eV": 2.23, "onset_above_band_gap_eV": 0.0, "onset_of_direct_absorption_at_10_per_μm_eV": 2.3, "direct_absorption_at_589_nm_per_μm": 0, "efficiency_of_an_ideal_solar_cell_0.5_μm_thick_by_direct_absorption_percent": 17.8}, "ground_state": {"method": "r²SCAN+rVV10", "program": "dft", "energy_above_hull_meV_per_atom": 0, "magnetic_order": "none"}, "notes_on_the_results": {"notes": ["Every transition is moved up by 0.69 eV, which makes the least direct gap 2.23 eV, as in HSE06. That is also its band gap.", "The transition across r²SCAN+rVV10's least direct gap, at the zone-boundary point k = (1, 0, 0), is weak: its Kane energy 2|p|²/m is 0.95 eV, as a mean over polarisations (0.00 along a, 0.00 along b and 2.9 along c). The first transition at that point whose mean Kane energy is 1 eV or more lies 0.89 eV higher. But absorption is strong just above that gap, so the transition across the least direct gap doesn't describe the edge.", "Some polarisation reaches 1 per μm at 2.23 eV, and at 3.21 eV all of them do, a spread of 0.98 eV. By axis, it is first reached at 2.91 eV along a, 3.21 eV along b and 2.23 eV along c.", "Up to 9 eV, the mean ε₂, smoothed by 0.1 eV, has 5 peaks, of which the lowest in energy and the most prominent are 2.5 at 2.4 eV, 6.1 at 3.9 eV, 4.9 at 5.5 eV and 4.8 at 7.5 eV.", "The mean index doesn't rise from 656 nm to 486, where it is 2.43 and 2.23, so it has no Abbe number.", "Sunlight (AM1.5G) offers 10.1 mA/cm² above the band gap of 2.23 eV, of which a film 500 nm thick on a mirror, with no reflection at its front, absorbs 10.1. With only the radiative loss of a perfect absorber with that gap, a film's efficiency would be 17.8%."]}, "run_times": {"this_property": ["HSE06 single point with band energies (12 atoms, 36 k-points, bands at 2 k-points): 15 s on 16 vCPUs (Intel Xeon).", "r²SCAN+rVV10 single point with independent-particle optics (12 atoms, 54 k-points, 123 bands, k·p interpolation between the k-points): 52 s on 4 vCPUs (Intel Xeon).", "r²SCAN+rVV10 single point with independent-particle optics (12 atoms, 54 k-points, 1 k-point for the optics, 34 empty bands): 32 s on 4 vCPUs (Intel Xeon).", "Together these used 9.6 vCPU-minutes."]}}